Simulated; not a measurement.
{"material": "amorphous SiO₂/largely crystalline HfO₂ with an oxide layer of 50% B and 50% Y", "family": "dipole layers between amorphous silica and largely crystalline hafnia", "design": {"dopant": "B", "codopant": "Y", "share": 50}, "added_cations_1e14_per_cm2": {"B": 3.63, "Y": 3.63}, "method": "Learned potentials made this structure. NEP89 quenched the two films, and PET-MAD relaxed them, and then, with every mass set to 25 u, melted the middle of the stack at 5000 K, held it at 3200 K for 4.5 ps, cooled it to 1400 K in 9 ps and then to 100 K, and relaxed it. r²SCAN at 500 eV (PAW, Γ point, dipole correction) then relaxed it for up to 12 steps, towards 0.12 eV/Å. Atoms tagged 0 stayed where the potentials put them, and those tagged 2 moved as one body. The undoped stacks' and crystalline oxides' values were calculated beforehand in the DFT code, with the same PAW files. A threshold shift is the vacuum step of a blank, which is the same stack with a layer of HfO₂, less this stack's.", "check_against_measurements": "This method missed its check: for six elements, differences between mean shifts were 0.32 V off, where 0.25 was allowed and predicting no change gives 0.44. That supports a large change's direction, and not its size. The other quantities are unchecked. No measured shift was compared for B. Measured with Y alone, in other stacks: −0.14 V for 0.1 nm of its oxide, and −0.22 V for 0.7 nm (Zheng et al., IEEE Transactions on Electron Devices, 2022).", "limits": "There is no silicon channel, gate metal or fixed charge, and the layer was put at the interface by hand. The potentials have no explicit long-range electrostatics. PET-MAD's energies favour large dipoles more than r²SCAN's do, so it probably exaggerates differences between layers. The slab's free faces can set its gap. The melt's height is fixed by an assumed volume for each oxide, which the added thickness mostly repeats.", "note": "This is one small glass. Its step scatters from glass to glass by 0.6 to 1.2 V, depending on the layer, so only the mean of many is a prediction. A state's shares are as the DFT code divides it among the atoms, and another division would give other shares.", "zero_of_the_shifts": "The blank only adds HfO₂ to HfO₂, which should shift nothing, yet its vacuum step lies 0.26 ± 0.05 V from that of the stack with no layer, for an unknown cause. So the zero of these shifts is unsure by about that much, and those from the blank were mostly more negative than the measured ones. This layer's mean shift is negative from the blank and positive from the stack with no layer, so the calculation doesn't show which way it moves a threshold.", "threshold_shift_of_all_cells_V": {"mean": -0.194, "standard_error": 0.08, "cells": 128, "mean_from_the_stack_with_no_layer": 0.071}, "r2SCAN": {"vacuum_step_hafnia_less_silica_eV": -2.742, "slab_gap_eV": 3.166, "highest_filled_state_shares": {"O": 0.94, "Si": 0.03, "Hf": 0.0, "B": 0.01, "Y": 0.01}, "lowest_empty_state_shares": {"O": 0.41, "Si": 0.0, "Hf": 0.59, "B": 0.0, "Y": 0.0}, "threshold_shift_V": 1.476, "largest_force_left_eV_per_angstrom": 0.077, "dopants": {"B": {"effective_coordination_number": 2.83, "oxygen_bond_angstrom": 1.366, "share_of_its_oxygens_on_Si": 0.17, "share_of_its_oxygens_on_Hf": 0.58}, "Y": {"effective_coordination_number": 5.62, "oxygen_bond_angstrom": 2.293, "share_of_its_oxygens_on_Si": 0.47, "share_of_its_oxygens_on_Hf": 0.47}}, "Si_O_Si_bridges": 41, "oxygens_on_one_Si": 14, "O_O_bonds": 0}, "structure_from_the_learned_potentials": {"cell_angstrom": [10.5, 10.5, 29.0], "elements": "O O Si O O O O O O Si Si O Si Si Si O O O Si O O O Si O O O Si Si O O Si O O O Si O Si O O Si O O O O O Si O Si O Si Si O O Si Si Si O O O O O Si O O O O Si Si O O O O Hf O O Hf Hf O O Hf O O O Hf O O O O O O O O O Hf O O O Hf Hf O O Hf O Hf O O Hf O Hf O Hf O O O Hf O Hf Hf O O O O O Hf Hf O Hf Hf Hf Hf O O O O O O Hf O O O O Hf O O B O O B O O O O O B O Y O O B Y Y O Y O", "tags": "01111011100000101111101111100001011011100010001001100011011011101101010121122121111122211211222211222111122221212111122222112112111111221122222211111111111111111111", "positions_angstrom": [[4.499, 5.243, 8.073], [2.038, 2.835, 9.708], [4.695, 3.692, 11.827], [9.67, 1.189, 17.505], [9.697, 5.493, 15.978], [5.368, 9.921, 7.903], [1.466, 0.227, 15.778], [9.876, 0.162, 9.932], [10.033, 5.594, 10.852], [0.792, 3.009, 8.724], [7.914, 2.068, 6.449], [8.447, 5.785, 8.582], [2.76, 0.124, 5.709], [0.438, 2.083, 5.939], [9.04, 6.489, 9.946], [2.792, 8.955, 5.295], [1.591, 4.442, 11.863], [7.584, 9.145, 9.676], [0.399, 5.509, 12.221], [7.744, 6.85, 10.881], [9.816, 7.913, 9.666], [0.823, 3.657, 5.554], [3.868, 8.422, 10.877], [6.161, 1.16, 9.897], [9.004, 9.228, 11.911], [8.399, 1.77, 11.406], [0.484, 8.071, 13.968], [3.788, 9.513, 8.096], [1.086, 4.467, 8.005], [6.609, 2.054, 5.444], [2.963, 7.455, 6.126], [3.542, 6.927, 10.251], [4.731, 3.863, 5.819], [6.06, 2.846, 11.866], [4.641, 5.952, 9.525], [4.02, 1.155, 5.29], [1.895, 2.924, 11.322], [10.019, 4.821, 13.413], [5.513, 8.448, 11.191], [8.201, 5.135, 7.126], [9.337, 1.757, 5.696], [6.716, 5.608, 6.556], [0.883, 6.973, 12.811], [8.079, 3.522, 7.153], [2.84, 0.066, 7.328], [6.01, 0.874, 8.319], [5.887, 6.958, 9.168], [5.057, 2.26, 5.977], [9.622, 5.495, 6.355], [9.829, 1.618, 10.679], [6.791, 1.49, 11.37], [3.342, 8.028, 7.603], [1.396, 0.926, 5.249], [5.08, 5.308, 6.544], [0.114, 4.631, 14.91], [8.299, 0.568, 16.835], [7.493, 1.018, 7.64], [10.366, 3.088, 15.469], [3.435, 2.614, 11.76], [1.676, 6.366, 6.143], [4.811, 4.731, 10.591], [6.674, 7.903, 10.222], [9.927, 2.812, 9.566], [4.261, 6.503, 5.746], [3.539, 9.513, 9.691], [7.583, 1.837, 16.019], [0.707, 5.04, 6.492], [9.12, 9.262, 10.324], [0.707, 1.94, 7.521], [0.844, 9.641, 13.684], [5.08, 1.998, 7.589], [6.488, 0.337, 12.442], [9.03, 4.658, 22.212], [5.57, 10.24, 20.055], [5.506, 1.152, 14.974], [3.779, 2.071, 23.318], [7.279, 2.072, 23.32], [5.908, 8.774, 14.205], [5.528, 6.02, 23.693], [3.582, 4.266, 14.989], [4.958, 2.144, 19.219], [1.843, 1.559, 18.612], [7.277, 0.171, 18.095], [2.407, 9.005, 16.685], [0.275, 8.794, 21.936], [9.031, 3.215, 23.742], [3.778, 8.793, 21.933], [2.875, 2.861, 16.227], [7.274, 2.875, 18.461], [3.783, 6.072, 21.734], [4.128, 6.014, 15.726], [8.938, 1.915, 20.093], [7.273, 8.792, 21.935], [9.023, 9.906, 22.22], [7.277, 6.073, 21.734], [9.024, 0.772, 23.692], [2.158, 4.794, 20.098], [0.272, 4.984, 19.457], [5.526, 9.91, 22.222], [7.283, 3.543, 21.926], [2.028, 3.213, 23.736], [10.474, 0.92, 19.552], [5.522, 4.873, 20.026], [5.534, 3.812, 18.146], [10.44, 6.708, 18.607], [0.279, 6.074, 21.733], [5.531, 4.66, 22.211], [5.527, 0.775, 23.699], [0.275, 7.317, 23.323], [1.806, 10.119, 20.163], [3.777, 7.318, 23.322], [7.032, 5.241, 17.792], [9.023, 8.461, 23.747], [3.923, 5.131, 17.904], [0.533, 8.35, 19.678], [2.219, 7.536, 20.131], [7.199, 6.186, 19.525], [0.277, 2.07, 23.316], [2.026, 6.018, 23.689], [3.781, 3.542, 21.924], [2.027, 0.771, 23.689], [0.275, 0.823, 21.733], [9.414, 7.905, 14.369], [7.004, 1.402, 19.723], [7.273, 7.317, 23.324], [1.707, 4.887, 14.844], [1.206, 2.096, 16.715], [2.026, 9.905, 22.217], [6.015, 8.936, 18.39], [3.637, 6.296, 19.671], [5.771, 8.383, 16.551], [0.174, 3.625, 18.075], [5.388, 7.386, 19.517], [0.677, 9.119, 17.868], [3.784, 0.823, 21.735], [2.026, 8.46, 23.745], [3.542, 0.661, 19.483], [9.478, 9.751, 20.045], [7.274, 0.823, 21.736], [0.279, 3.543, 21.922], [5.524, 8.464, 23.751], [2.03, 4.657, 22.211], [9.027, 6.02, 23.691], [5.529, 3.217, 23.737], [5.204, 8.698, 15.349], [8.866, 4.968, 20.086], [2.491, 0.901, 13.748], [6.145, 2.046, 15.655], [8.546, 9.784, 15.937], [1.163, 7.84, 15.49], [3.156, 7.249, 17.594], [0.626, 1.923, 11.666], [7.762, 7.856, 18.544], [3.74, 6.178, 16.988], [3.869, 9.108, 15.292], [4.408, 10.403, 13.347], [3.852, 9.866, 18.046], [4.475, 4.387, 13.267], [1.608, 0.117, 14.307], [9.581, 7.729, 16.595], [7.9, 9.478, 13.671], [5.64, 3.275, 16.134], [8.689, 3.724, 17.007], [3.254, 8.931, 12.229]]}, "structure_after_r2SCAN": {"cell_angstrom": [10.5, 10.5, 29.0], "elements": "O O Si O O O O O O Si Si O Si Si Si O O O Si O O O Si O O O Si Si O O Si O O O Si O Si O O Si O O O O O Si O Si O Si Si O O Si Si Si O O O O O Si O O O O Si Si O O O O Hf O O Hf Hf O O Hf O O O Hf O O O O O O O O O Hf O O O Hf Hf O O Hf O Hf O O Hf O Hf O Hf O O O Hf O Hf Hf O O O O O Hf Hf O Hf Hf Hf Hf O O O O O O Hf O O O O Hf O O B O O B O O O O O B O Y O O B Y Y O Y O", "tags": "01111011100000101111101111100001011011100010001001100011011011101101010121122121111122211211222211222111122221212111122222112112111111221122222211111111111111111111", "positions_angstrom": [[4.499, 5.243, 8.073], [2.036, 2.8, 9.704], [4.642, 3.594, 11.842], [9.45, 0.908, 17.478], [9.479, 5.245, 15.918], [5.368, 9.921, 7.903], [1.317, 0.023, 15.78], [9.827, 0.114, 9.896], [9.996, 5.489, 10.827], [0.792, 3.009, 8.724], [7.914, 2.068, 6.449], [8.447, 5.785, 8.582], [2.76, 0.124, 5.709], [0.438, 2.083, 5.939], [9.026, 6.446, 9.959], [2.792, 8.955, 5.295], [1.548, 4.309, 11.886], [7.551, 9.086, 9.699], [0.326, 5.344, 12.203], [7.741, 6.814, 10.922], [9.806, 7.867, 9.708], [0.823, 3.657, 5.554], [3.825, 8.35, 10.851], [6.135, 1.135, 9.905], [8.982, 9.214, 11.914], [8.364, 1.715, 11.386], [0.369, 7.89, 13.932], [3.788, 9.513, 8.096], [1.086, 4.467, 8.005], [6.609, 2.054, 5.444], [2.963, 7.455, 6.126], [3.506, 6.864, 10.225], [4.731, 3.863, 5.819], [6.036, 2.796, 11.902], [4.619, 5.882, 9.544], [4.02, 1.155, 5.29], [1.868, 2.807, 11.313], [9.904, 4.628, 13.353], [5.471, 8.387, 11.213], [8.201, 5.135, 7.126], [9.337, 1.757, 5.696], [6.716, 5.608, 6.556], [0.807, 6.793, 12.81], [8.079, 3.522, 7.153], [2.84, 0.066, 7.328], [6.01, 0.874, 8.319], [5.88, 6.876, 9.224], [5.057, 2.26, 5.977], [9.622, 5.495, 6.355], [9.792, 1.562, 10.648], [6.757, 1.438, 11.382], [3.342, 8.028, 7.603], [1.396, 0.926, 5.249], [5.08, 5.308, 6.544], [-0.074, 4.386, 14.87], [8.084, 0.293, 16.813], [7.493, 1.018, 7.64], [10.164, 2.844, 15.428], [3.408, 2.479, 11.754], [1.676, 6.366, 6.143], [4.742, 4.655, 10.622], [6.651, 7.845, 10.253], [9.927, 2.786, 9.572], [4.261, 6.503, 5.746], [3.542, 9.478, 9.695], [7.377, 1.564, 15.994], [0.707, 5.04, 6.492], [9.093, 9.219, 10.322], [0.707, 1.94, 7.521], [0.78, 9.446, 13.681], [5.08, 1.998, 7.589], [6.426, 0.276, 12.447], [8.786, 4.342, 22.185], [5.345, 9.946, 20.033], [5.269, 0.95, 14.981], [3.535, 1.756, 23.29], [7.035, 1.757, 23.292], [5.757, 8.641, 14.205], [5.284, 5.705, 23.665], [3.41, 4.028, 14.985], [4.716, 1.857, 19.206], [1.604, 1.296, 18.61], [7.057, -0.115, 18.062], [2.232, 8.782, 16.645], [0.031, 8.479, 21.909], [8.788, 2.9, 23.714], [3.534, 8.478, 21.906], [2.711, 2.649, 16.3], [7.041, 2.581, 18.431], [3.539, 5.757, 21.706], [3.909, 5.787, 15.715], [8.716, 1.593, 20.062], [7.029, 8.477, 21.907], [8.779, 9.591, 22.192], [7.033, 5.758, 21.706], [8.78, 0.457, 23.664], [1.913, 4.487, 20.068], [0.033, 4.704, 19.42], [5.282, 9.595, 22.195], [7.039, 3.228, 21.898], [1.784, 2.898, 23.708], [10.24, 0.591, 19.494], [5.283, 4.568, 20.01], [5.289, 3.516, 18.139], [10.208, 6.418, 18.55], [0.035, 5.759, 21.705], [5.287, 4.345, 22.183], [5.284, 0.46, 23.671], [0.032, 7.002, 23.295], [1.579, 9.814, 20.136], [3.533, 7.003, 23.295], [6.797, 4.95, 17.792], [8.779, 8.146, 23.719], [3.717, 4.88, 17.879], [0.294, 8.049, 19.626], [1.954, 7.217, 20.144], [6.955, 5.89, 19.513], [0.033, 1.755, 23.288], [1.783, 5.703, 23.661], [3.537, 3.227, 21.896], [1.783, 0.456, 23.662], [0.031, 0.508, 21.705], [9.289, 7.726, 14.29], [6.778, 1.107, 19.69], [7.03, 7.002, 23.296], [1.523, 4.626, 14.867], [1.019, 1.895, 16.702], [1.783, 9.59, 22.19], [5.795, 8.642, 18.379], [3.387, 6.014, 19.647], [5.555, 8.137, 16.53], [-0.085, 3.367, 18.027], [5.138, 7.091, 19.498], [0.473, 8.873, 17.852], [3.541, 0.508, 21.707], [1.783, 8.146, 23.717], [3.295, 0.382, 19.465], [9.24, 9.429, 20.024], [7.03, 0.508, 21.708], [0.035, 3.228, 21.894], [5.28, 8.149, 23.724], [1.787, 4.342, 22.183], [8.783, 5.705, 23.663], [5.286, 2.902, 23.71], [5.018, 8.506, 15.323], [8.636, 4.686, 20.067], [2.38, 0.756, 13.779], [5.954, 1.817, 15.647], [8.329, 9.516, 15.904], [0.988, 7.612, 15.471], [2.9, 6.992, 17.584], [0.6, 1.809, 11.638], [7.522, 7.569, 18.58], [3.508, 5.935, 16.975], [3.681, 8.9, 15.258], [4.302, 10.267, 13.296], [3.626, 9.596, 18.042], [4.355, 4.232, 13.301], [1.504, -0.059, 14.312], [9.406, 7.476, 16.503], [7.761, 9.296, 13.603], [5.487, 3.062, 16.112], [8.429, 3.474, 16.943], [3.164, 8.807, 12.201]]}, "run_times": ["melt and quench of 2 cells with the learned potential PET-MAD, 64 runs (164 atoms): 2,114 to 5,485 s each on 4 vCPUs (AMD EPYC, Intel Xeon).", "r²SCAN relaxation, 128 runs (164 atoms): 118 to 1,173 s each on 16 vCPUs (AMD EPYC, Intel Xeon).", "HSE06 single point, 4 runs (164 atoms): 602 to 1,145 s each on 16 vCPUs (Intel Xeon)."]}